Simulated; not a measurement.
{"formula": "C2H6OSe", "space_group": "P-1", "property": "effective masses", "method": {"name": "r²SCAN+rVV10 without spin–orbit coupling or phonons, as the bare bands' conductivity masses, averaged over each edge's carriers at 300 K", "program": "The DFT code and BoltzTraP2 26.3.1"}, "notes": ["A carrier's mass is the harmonic mean over directions.", "The distance to the next band is the least at one k-point, among the states within 0.1 eV of the edge.", "Coordinates of k are in the reciprocal axes of the conventional cell.", "The remaining notes are on the crystal's structure and ground state.", "In a crystal of molecules, the gap in r²SCAN+rVV10 was typically 35 to 45% narrower than by G₀W₀ in our tests."], "caution": "Some of these results are doubtful; see the notes after them.", "values": {"electron_mass_mₑ": 0.91, "electron_masses_by_direction_mₑ": {"at 24° from a": 0.66, "at 16° from [110]": 0.8, "at 7° from c": 1.9}, "electron_density_of_states_mass_mₑ": 0.99, "effective_density_of_conduction_states_at_300_K_per_cm3": 2.5e+19, "conduction_bottom_at": "zone-boundary point k = (0.5, −0.5, 0)", "distance_to_the_next_conduction_band_eV": 0.45, "hole_mass_mₑ": 6.3, "hole_masses_by_direction_mₑ": {"at 6° from [1−1−1]": 5.0, "at 11° from [101]": 5.8, "at 20° from [110]": 9.8}, "hole_density_of_states_mass_mₑ": 8.6, "effective_density_of_valence_states_at_300_K_per_cm3": 6.4e+20, "valence_top_at": "near k = (−0.14, 0.33, 0.07)", "distance_to_the_next_valence_band_eV": 0.21}, "structure": {"cell": {"a": 4.934, "b": 5.914, "c": 6.817, "alpha": 107.62, "beta": 89.86, "gamma": 95.22}, "sites": [["C", "2i", 0.189, 0.2569, 0.0083], ["C", "2i", 0.2034, 0.3532, 0.6196], ["H", "2i", -0.032, 0.2562, 0.0056], ["H", "2i", -0.0147, 0.3667, 0.6348], ["H", "2i", 0.2556, 0.1501, 0.1015], ["H", "2i", 0.2605, 0.2989, 0.4591], ["H", "2i", 0.3231, 0.5151, 0.7097], ["H", "2i", 0.2875, 0.4384, 0.0573], ["O", "2i", 0.3714, 0.8727, 0.2581], ["Se", "2i", 0.2864, 0.0971, 0.7267]], "relaxed_in": "r²SCAN+rVV10", "starting_structure": "a measured one from the Crystallography Open Database"}, "ground_state": {"method": "r²SCAN+rVV10", "program": "dft", "energy_above_hull_meV_per_atom": 243, "magnetic_order": "none"}, "notes_on_the_results": {"notes": ["The remaining notes are on the crystal's structure and ground state.", "Its volume ends 6% smaller than in the measured structure from which it began. The calculation leaves out thermal and zero-point expansion."], "on_the_method": {"known_error": "We have no test on crystals of molecules or on bands as narrow as its holes', whose masses depend strongly on the functional, and whose real carriers often hop as small polarons."}}, "run_times": {"this_property": ["r²SCAN+rVV10 single point with band energies, 5 runs (20 atoms, 48 k-points): from 8 s (bands at 259 k-points) to 12 s (bands at 320 k-points) on 16 vCPUs (Intel Xeon), summing to 51 s.", "r²SCAN+rVV10 single point with band energies (20 atoms, 48 k-points, bands at 1 k-point): 17 s on 4 vCPUs (Intel Xeon).", "BoltzTraP2, band interpolation and Boltzmann transport (20 atoms, 4 bands, 646 irreducible k-points): 11 s on 4 vCPUs (AMD EPYC).", "Together these used 15 vCPU-minutes."]}}